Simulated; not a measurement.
{"formula": "K2HgNpO6", "space_group": "C2/m", "property": "band gap", "method": {"name": "HSE06, without phonons or spin–orbit coupling", "program": "dft", "known_error": "We have no test on such magnets, and in our tests on 44 magnetic insulators of 3d metals HSE06 missed the measured gap by 0.7 eV on average."}, "notes": ["The least direct gap is taken within one spin.", "Spin–orbit coupling, which is left out, may narrow this gap, as it does those of UO₃'s forms by 0.4 to 1.0 eV (Wei et al., 2025).", "Without it, HSE06's gaps for four of those are 0.3 to 1.3 eV wider than the measured ones.", "HSE06 with spin–orbit coupling isn't set up here for magnets.", "Coordinates of k are in the reciprocal axes of the conventional cell.", "The remaining notes are on the crystal's structure and ground state.", "Without a U, r²SCAN can turn an insulating oxide or halide with moments into a metal.", "r²SCAN can give a metal moments that are too large, or that the real one lacks, and can choose the wrong order."], "caution": "The crystal's structure or ground state is in some doubt; see the notes after the results.", "structure": {"cell": {"a": 8.234, "b": 8.396, "c": 6.091, "beta": 132.02}, "sites": [["K", "4g", 0, 0.2433, 0], ["Hg", "2c", 0, 0, 0.5], ["Np", "2d", 0, 0.5, 0.5], ["O", "4h", 0, 0.2559, 0.5], ["O", "4i", 0.2154, 0, 0.4259], ["O", "4i", 0.3282, 0, 0.089]], "relaxed_in": "r²SCAN", "starting_structure": "a calculated one from the Alexandria database"}, "values": {"band_gap_eV": 0.43, "gap_type": "between opposite spins", "valence_top_at": "zone-boundary point k = (0.5, 0.5, 0)", "conduction_bottom_at": "zone-boundary point k = (0, 0, 0.5)", "least_direct_gap_eV": 1.1, "least_direct_gap_at": "zone-boundary point k = (0, 0, 0.5)", "band_gap_with_spin_orbit_eV": null, "sizes_of_the_largest_moments_within_atomic_spheres_μB": {"Hg": 0.23, "O": 0.15, "Np": 0.12}}, "ground_state": {"method": "r²SCAN", "program": "dft", "energy_above_hull_meV_per_atom": 115, "band_gap_eV": 0.0, "band_gap_with_spin_orbit_eV": 0.0, "magnetic_order": "ferromagnetic", "kind_of_order_is_decided_in_this_method": false}, "notes_on_the_results": {"notes": ["The valence top is in the majority spin, and the conduction bottom in the other.", "The remaining notes are on the crystal's structure and ground state.", "The magnetic order is undecided, since a rougher run with opposed spins, which are slight within the atomic spheres, ended near or below parallel spins and wasn't followed up.", "The moments vanish in a run with spin–orbit coupling, so the magnetic order that is given may exist only without it."]}, "run_times": {"this_property": ["HSE06 single point with band energies, 2 runs (10 atoms, 5×5×5 k-mesh, spin-polarised): 6.4 min (bands at 5 k-points) and 11 min (bands at 7 k-points) on 16 vCPUs (Intel Xeon).", "PBEsol+U single point, 4 runs (10 atoms, 16 k-points, spin-polarised): 6 to 11 s each on 4 vCPUs (Intel Xeon), summing to 38 s.", "PBEsol+U search for the lowest filling of the orbitals (10 atoms, 16 k-points, spin-polarised, light settings): 22 s on 4 vCPUs (Intel Xeon).", "HSE06 single point with band energies, with its SCF unconverged, 2 runs (10 atoms, 5×5×5 k-mesh, bands at 7 k-points, spin-polarised): 1.8 to 12 min each on 16 vCPUs (Intel Xeon).", "Together these used 8.5 vCPU-hours."]}}